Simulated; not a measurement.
{"formula": "VFeRuAl", "space_group": "F-43m", "property": "plasma frequency and Fermi velocity", "method": {"name": "r²SCAN", "program": "The DFT code and BoltzTraP2 26.3.1", "known_error": "In our tests on 28 metals, its plasma frequencies missed the measured ones by 13% in the median and were mostly too high, most of all in the magnets Fe and FeSn, at 1.7 and 2.6 times the measured."}, "notes": ["BoltzTraP2 interpolated the bands from 328 irreducible k-points. The sums over the Fermi surface are at 300 K, without spin–orbit coupling. The plasma frequency is Drude's, unscreened. All electrons are taken to have one mean free path λ, which isn't calculated. Correlations that make electrons heavier are left out.", "The remaining notes are on the crystal's structure and ground state.", "r²SCAN puts the magnetic metals Cr, Fe and Co too low in energy beside many of their compounds, so one that has been made can seem unstable, most of all where that element is among its competing phases."], "caution": "Some of these results are doubtful; see the notes after them.", "values": {"plasma_frequency_eV": 0.92, "rms_fermi_velocity_1e5_m_per_s": 2.53, "resistivity_times_mean_free_path_1e-16_ohm_m2": 154}, "structure": {"cell": {"a": 5.827}, "sites": [["V", "4a", 0, 0, 0], ["Fe", "4c", 0.25, 0.25, 0.25], ["Ru", "4d", 0.75, 0.75, 0.75], ["Al", "4b", 0.5, 0.5, 0.5]], "relaxed_in": "r²SCAN", "starting_structure": "a calculated one from the Open Quantum Materials Database"}, "ground_state": {"method": "r²SCAN", "program": "dft", "energy_above_hull_meV_per_atom": 30, "magnetic_order": "none"}, "notes_on_the_results": {"notes": ["On their own k-mesh, these sums have 0.062 states per eV and atom at the Fermi level.", "In this method it has few carriers, whose number rests on a slight overlap of the bands, so these figures are only rough.", "The remaining notes are on the crystal's structure and ground state.", "The ground state's bands, in r²SCAN, touch or overlap only slightly, and that functional can close a real gap."]}, "run_times": {"this_property": ["r²SCAN single point with band energies, 5 runs (4 atoms, 1,024 k-points): from 7 s (bands at 56 k-points) to 11 s (bands at 320 k-points) on 4 vCPUs (AMD EPYC), summing to 49 s.", "BoltzTraP2, band interpolation and Boltzmann transport, 3 runs (4 atoms, 4 bands): from 3 s (56 irreducible k-points) to 4 s (328 irreducible k-points) on 4 vCPUs (AMD EPYC), summing to 11 s.", "Together these used 4.0 vCPU-minutes."]}}